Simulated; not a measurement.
{"series": "O₂ molecules in amorphous InGaZnO₄ of low density (4.75 g/cm³)", "what_changes": "the site", "about": "These values are gathered from the members' own records, and the series may have further members that aren't given here. A pair of members is compared in the methods that have both. The methods disagree on it if two put it in opposite orders, each by more than any stated margin, and it's otherwise too close to tell if one is within that margin. Signs are counted likewise. A percentage is null where the mean size is within the margin. Agreement between methods doesn't show that they're right.", "quantities": [{"quantity": "the level (0/−2) from the conduction edge, in eV", "methods_and_checks": ["Plane-wave PAW DFT in our DFT code, in periodic amorphous cells of about 72 metal atoms that a learned potential quenched and r²SCAN relaxed. r²SCAN found the structures, and the hybrids are single points there. DD-PBE0 has 1/ε∞ of exact exchange, and HISS is a double range-separated hybrid. Each site is an O that was chosen beside its cell's widest void. \"HSE06, relaxed\" is no single point, but has each structure converged again in HSE06. At each charge DFT relaxed starting structures about the site. Where a first round of those gave a form of the wanted sort, with an even number of electrons, a learned potential proposed more. The lowest form of that sort was taken, which needn't be the lowest in the cell. Where hops were searched, it then settled, step by step, into any lower minimum that it reaches with its charge kept, either over less than 0.2 eV or, if that minimum is no hop away, by a way no higher than its lowest hop. The film wasn't annealed about it. The two added O stay bonded: as a molecule at 0, a superoxide at −1 and a peroxide at −2. Unlike other even forms, the molecule was relaxed with spin, as a triplet, and has to keep at least 1.4 of its spin of 2 on its own atoms. Two separate added O may lie lower, and so may the charge −4, as two oxide ions. The first starts lay within about 3.5 Å of the chosen O, and were followed wherever they relaxed to. No dispersion correction was added, which would lower a molecule's energy in the film. Its turning and rattling are treated as harmonic vibrations, which is crude in a wide void. A formation energy has the Fermi level at the same method's conduction edge, counts O from ½O₂ at rest, and has Kumagai and Oba's correction for a charge's images. A level (q/q′) is the Fermi level at which those charges' lowest forms tie. Unless they say otherwise, levels are counted from the same method's conduction edge in the perfect cell, with its atoms at rest, so a positive one is in the band. The valence edge is that cell's highest filled level, and a level under it means that the holes would rather be in the band. Two charges' forms may lie at different places, and what is calculated from both then includes the energy of that move. A site that has no such form, as one that traps nothing, has no value. At 30 sites of ten such defects in three compositions, r²SCAN's search was repeated with up to twice the starts and other random shakes. Of their 55 forms, 51 kept their energy within 0.05 eV. The other four differed by 0.3 to 0.5 eV (20 to 35% of r²SCAN's mean gap), two each way, so a search can miss a lower form. In cells four times as large, relaxed again in r²SCAN at the lower cutoff and with no new search, 55 formation energies moved by 0.13 eV, and 39 levels by 0.12 (root mean squares; both about 9% of that gap). Those of charged added O, of two holes and of two trapped electrons moved by up to 0.5. At the same structures, 16 r²SCAN levels differed in VASP by 0.04 eV, and 47 formation energies by 0.08 (root mean squares; 3 and 6% of that gap). From each method's conduction edge, 27 two-electron levels of added O, and of N, F or Cl in an O's place, lay on average 0.60 eV higher in r²SCAN than in the RPA with G₀W₀'s edge, and 0.42 higher in HSE06 (20 and 14% of G₀W₀'s gap). DD-PBE0's and HISS's differed from the RPA's by 2 and 4% of it (root mean squares). No energy or level of this defect in an amorphous film was compared with a measurement, so those and their trends with composition are unchecked. We found no sound measured energy of a peroxide of In, Ga or Zn. In crystals, the enthalpies of making Li₂O₂, SrO₂ and BaO₂ from their metals' oxides and O₂ were compared with measured ones, at 298 K and with r²SCAN's harmonic modes. HSE06's were too high by 0.29 eV for each added O (a root mean square; 49% of their size), which misses our bar of 0.2 eV, DD-PBE0's by 49%, HISS's by 41% and r²SCAN's by 27%. HSE06's changes between metals were off by 17% of the measured changes, within our bar of 50%. HSE06's gap of amorphous InGaZnO₄ is 21% under measured ones, and DD-PBE0's and HISS's are 8 to 9% over."], "members": [{"member": "cell 1, site 89", "note": "Its charges' forms lie 5.1 Å apart. One of its forms is shallow in r²SCAN.", "r²SCAN": -0.04, "HSE06": -0.19, "DD-PBE0": -0.82, "HISS": -0.61}, {"member": "cell 2, site 118", "note": "Its charges' forms lie 5.9 Å apart. One of its forms is shallow in r²SCAN.", "r²SCAN": -0.16, "HSE06": -0.28, "DD-PBE0": -0.88, "HISS": -0.66}, {"member": "cell 3, site 98", "note": "Its charges' forms lie 5.1 Å apart. One of its forms is shallow in r²SCAN.", "r²SCAN": 0.16, "HSE06": 0.1, "DD-PBE0": -0.52, "HISS": -0.29}, {"member": "cell 4, site 77", "r²SCAN": -0.34, "HSE06": -0.53, "DD-PBE0": -1.1, "HISS": -0.86, "HSE06, relaxed": -0.55}, {"member": "cell 5, site 95", "note": "Its charges' forms lie 3.7 Å apart. One of its forms is shallow in r²SCAN.", "r²SCAN": -0.01, "HSE06": -0.2, "DD-PBE0": -0.72, "HISS": -0.5}, {"member": "cell 6, site 136", "note": "Its charges' forms lie 3.3 Å apart.", "r²SCAN": -0.08, "HSE06": -0.18, "DD-PBE0": -0.78, "HISS": -0.54}, {"member": "cell 7, site 146", "note": "Its charges' forms lie 5.4 Å apart. One of its forms is shallow in r²SCAN.", "r²SCAN": -0.13, "HSE06": -0.28, "DD-PBE0": -0.86, "HISS": -0.61}, {"member": "cell 8, site 75", "note": "Its defect led to a lower form of the cell. Its charges' forms lie 7.1 Å apart.", "r²SCAN": -0.22, "HSE06": -0.35, "DD-PBE0": -0.94, "HISS": -0.69}], "agreement": {"margin": 0.05, "all methods": {"on_each_member's_sign": {"agree": 5, "disagree": 1, "too_close_to_tell": 2}, "on_each_pair's_order": {"agree": 20, "disagree": 0, "too_close_to_tell": 8}}, "HSE06 against r²SCAN": {"on_each_member's_sign": {"agree": 6, "disagree": 0, "too_close_to_tell": 2}, "on_each_pair's_order": {"agree": 23, "disagree": 0, "too_close_to_tell": 5}, "mean_difference": -0.136, "mean_absolute_difference_as_percent_of_the_mean_size": 95.6, "mean_absolute_difference_in_changes_between_members_as_percent_of_their_mean_size": 29.6}, "DD-PBE0 against r²SCAN": {"on_each_member's_sign": {"agree": 5, "disagree": 1, "too_close_to_tell": 2}, "on_each_pair's_order": {"agree": 23, "disagree": 0, "too_close_to_tell": 5}, "mean_difference": -0.725, "mean_absolute_difference_as_percent_of_the_mean_size": 508.8, "mean_absolute_difference_in_changes_between_members_as_percent_of_their_mean_size": 21.4}, "HISS against r²SCAN": {"on_each_member's_sign": {"agree": 5, "disagree": 1, "too_close_to_tell": 2}, "on_each_pair's_order": {"agree": 20, "disagree": 0, "too_close_to_tell": 8}, "mean_difference": -0.492, "mean_absolute_difference_as_percent_of_the_mean_size": 345.6, "mean_absolute_difference_in_changes_between_members_as_percent_of_their_mean_size": 25.0}}}, {"quantity": "the level (0/−1) from the conduction edge, in eV", "methods_and_checks": ["Plane-wave PAW DFT in our DFT code, in periodic amorphous cells of about 72 metal atoms that a learned potential quenched and r²SCAN relaxed. r²SCAN found the structures, and the hybrids are single points there. DD-PBE0 has 1/ε∞ of exact exchange, and HISS is a double range-separated hybrid. Each site is an O that was chosen beside its cell's widest void. \"HSE06, relaxed\" is no single point, but has each structure converged again in HSE06. At each charge DFT relaxed starting structures about the site. Where a first round of those gave a form of the wanted sort, with an even number of electrons, a learned potential proposed more. The lowest form of that sort was taken, which needn't be the lowest in the cell. Where hops were searched, it then settled, step by step, into any lower minimum that it reaches with its charge kept, either over less than 0.2 eV or, if that minimum is no hop away, by a way no higher than its lowest hop. The film wasn't annealed about it. The two added O stay bonded: as a molecule at 0, a superoxide at −1 and a peroxide at −2. Unlike other even forms, the molecule was relaxed with spin, as a triplet, and has to keep at least 1.4 of its spin of 2 on its own atoms. Two separate added O may lie lower, and so may the charge −4, as two oxide ions. The first starts lay within about 3.5 Å of the chosen O, and were followed wherever they relaxed to. No dispersion correction was added, which would lower a molecule's energy in the film. Its turning and rattling are treated as harmonic vibrations, which is crude in a wide void. A formation energy has the Fermi level at the same method's conduction edge, counts O from ½O₂ at rest, and has Kumagai and Oba's correction for a charge's images. A level (q/q′) is the Fermi level at which those charges' lowest forms tie. Unless they say otherwise, levels are counted from the same method's conduction edge in the perfect cell, with its atoms at rest, so a positive one is in the band. The valence edge is that cell's highest filled level, and a level under it means that the holes would rather be in the band. Two charges' forms may lie at different places, and what is calculated from both then includes the energy of that move. A site that has no such form, as one that traps nothing, has no value. At 30 sites of ten such defects in three compositions, r²SCAN's search was repeated with up to twice the starts and other random shakes. Of their 55 forms, 51 kept their energy within 0.05 eV. The other four differed by 0.3 to 0.5 eV (20 to 35% of r²SCAN's mean gap), two each way, so a search can miss a lower form. In cells four times as large, relaxed again in r²SCAN at the lower cutoff and with no new search, 55 formation energies moved by 0.13 eV, and 39 levels by 0.12 (root mean squares; both about 9% of that gap). Those of charged added O, of two holes and of two trapped electrons moved by up to 0.5. At the same structures, 16 r²SCAN levels differed in VASP by 0.04 eV, and 47 formation energies by 0.08 (root mean squares; 3 and 6% of that gap). From each method's conduction edge, 27 two-electron levels of added O, and of N, F or Cl in an O's place, lay on average 0.60 eV higher in r²SCAN than in the RPA with G₀W₀'s edge, and 0.42 higher in HSE06 (20 and 14% of G₀W₀'s gap). DD-PBE0's and HISS's differed from the RPA's by 2 and 4% of it (root mean squares). No energy or level of this defect in an amorphous film was compared with a measurement, so those and their trends with composition are unchecked. We found no sound measured energy of a peroxide of In, Ga or Zn. In crystals, the enthalpies of making Li₂O₂, SrO₂ and BaO₂ from their metals' oxides and O₂ were compared with measured ones, at 298 K and with r²SCAN's harmonic modes. HSE06's were too high by 0.29 eV for each added O (a root mean square; 49% of their size), which misses our bar of 0.2 eV, DD-PBE0's by 49%, HISS's by 41% and r²SCAN's by 27%. HSE06's changes between metals were off by 17% of the measured changes, within our bar of 50%. HSE06's gap of amorphous InGaZnO₄ is 21% under measured ones, and DD-PBE0's and HISS's are 8 to 9% over."], "members": [{"member": "cell 1, site 89", "note": "Its charges' forms lie 6.0 Å apart. One of its forms is shallow in r²SCAN.", "r²SCAN": -0.41, "HSE06": -0.63, "DD-PBE0": -1.26, "HISS": -1.05}, {"member": "cell 2, site 118", "note": "Its charges' forms lie 6.0 Å apart.", "r²SCAN": -0.5, "HSE06": -0.59, "DD-PBE0": -1.22, "HISS": -1.04}, {"member": "cell 3, site 98", "note": "Its charges' forms lie 4.9 Å apart.", "r²SCAN": -0.03, "HSE06": 0.01, "DD-PBE0": -0.63, "HISS": -0.43}, {"member": "cell 4, site 77", "note": "Its charges' forms lie 2.2 Å apart.", "r²SCAN": -0.62, "HSE06": -0.88, "DD-PBE0": -1.54, "HISS": -1.35, "HSE06, relaxed": -0.92}, {"member": "cell 5, site 95", "note": "Its charges' forms lie 2.2 Å apart. One of its forms is shallow in r²SCAN.", "r²SCAN": -0.21, "HSE06": -0.36, "DD-PBE0": -0.99, "HISS": -0.8}, {"member": "cell 6, site 136", "r²SCAN": -0.47, "HSE06": -0.7, "DD-PBE0": -1.3, "HISS": -1.05}, {"member": "cell 7, site 146", "r²SCAN": -0.3, "HSE06": -0.43, "DD-PBE0": -1.0, "HISS": -0.8}, {"member": "cell 8, site 75", "note": "Its defect led to a lower form of the cell. One of its forms is shallow in r²SCAN.", "r²SCAN": -0.22, "HSE06": -0.43, "DD-PBE0": -1.06, "HISS": -0.84}], "agreement": {"margin": 0.05, "all methods": {"on_each_member's_sign": {"agree": 7, "disagree": 0, "too_close_to_tell": 1}, "on_each_pair's_order": {"agree": 22, "disagree": 1, "too_close_to_tell": 5}}, "HSE06 against r²SCAN": {"on_each_member's_sign": {"agree": 7, "disagree": 0, "too_close_to_tell": 1}, "on_each_pair's_order": {"agree": 24, "disagree": 0, "too_close_to_tell": 4}, "mean_difference": -0.156, "mean_absolute_difference_as_percent_of_the_mean_size": 48.2, "mean_absolute_difference_in_changes_between_members_as_percent_of_their_mean_size": 48.6}, "DD-PBE0 against r²SCAN": {"on_each_member's_sign": {"agree": 7, "disagree": 0, "too_close_to_tell": 1}, "on_each_pair's_order": {"agree": 22, "disagree": 1, "too_close_to_tell": 5}, "mean_difference": -0.78, "mean_absolute_difference_as_percent_of_the_mean_size": 226.1, "mean_absolute_difference_in_changes_between_members_as_percent_of_their_mean_size": 52.8}, "HISS against r²SCAN": {"on_each_member's_sign": {"agree": 7, "disagree": 0, "too_close_to_tell": 1}, "on_each_pair's_order": {"agree": 22, "disagree": 0, "too_close_to_tell": 6}, "mean_difference": -0.575, "mean_absolute_difference_as_percent_of_the_mean_size": 166.7, "mean_absolute_difference_in_changes_between_members_as_percent_of_their_mean_size": 50.6}}}, {"quantity": "the level (−1/−2) from the conduction edge, in eV", "methods_and_checks": ["Plane-wave PAW DFT in our DFT code, in periodic amorphous cells of about 72 metal atoms that a learned potential quenched and r²SCAN relaxed. r²SCAN found the structures, and the hybrids are single points there. DD-PBE0 has 1/ε∞ of exact exchange, and HISS is a double range-separated hybrid. Each site is an O that was chosen beside its cell's widest void. \"HSE06, relaxed\" is no single point, but has each structure converged again in HSE06. At each charge DFT relaxed starting structures about the site. Where a first round of those gave a form of the wanted sort, with an even number of electrons, a learned potential proposed more. The lowest form of that sort was taken, which needn't be the lowest in the cell. Where hops were searched, it then settled, step by step, into any lower minimum that it reaches with its charge kept, either over less than 0.2 eV or, if that minimum is no hop away, by a way no higher than its lowest hop. The film wasn't annealed about it. The two added O stay bonded: as a molecule at 0, a superoxide at −1 and a peroxide at −2. Unlike other even forms, the molecule was relaxed with spin, as a triplet, and has to keep at least 1.4 of its spin of 2 on its own atoms. Two separate added O may lie lower, and so may the charge −4, as two oxide ions. The first starts lay within about 3.5 Å of the chosen O, and were followed wherever they relaxed to. No dispersion correction was added, which would lower a molecule's energy in the film. Its turning and rattling are treated as harmonic vibrations, which is crude in a wide void. A formation energy has the Fermi level at the same method's conduction edge, counts O from ½O₂ at rest, and has Kumagai and Oba's correction for a charge's images. A level (q/q′) is the Fermi level at which those charges' lowest forms tie. Unless they say otherwise, levels are counted from the same method's conduction edge in the perfect cell, with its atoms at rest, so a positive one is in the band. The valence edge is that cell's highest filled level, and a level under it means that the holes would rather be in the band. Two charges' forms may lie at different places, and what is calculated from both then includes the energy of that move. A site that has no such form, as one that traps nothing, has no value. At 30 sites of ten such defects in three compositions, r²SCAN's search was repeated with up to twice the starts and other random shakes. Of their 55 forms, 51 kept their energy within 0.05 eV. The other four differed by 0.3 to 0.5 eV (20 to 35% of r²SCAN's mean gap), two each way, so a search can miss a lower form. In cells four times as large, relaxed again in r²SCAN at the lower cutoff and with no new search, 55 formation energies moved by 0.13 eV, and 39 levels by 0.12 (root mean squares; both about 9% of that gap). Those of charged added O, of two holes and of two trapped electrons moved by up to 0.5. At the same structures, 16 r²SCAN levels differed in VASP by 0.04 eV, and 47 formation energies by 0.08 (root mean squares; 3 and 6% of that gap). From each method's conduction edge, 27 two-electron levels of added O, and of N, F or Cl in an O's place, lay on average 0.60 eV higher in r²SCAN than in the RPA with G₀W₀'s edge, and 0.42 higher in HSE06 (20 and 14% of G₀W₀'s gap). DD-PBE0's and HISS's differed from the RPA's by 2 and 4% of it (root mean squares). No energy or level of this defect in an amorphous film was compared with a measurement, so those and their trends with composition are unchecked. We found no sound measured energy of a peroxide of In, Ga or Zn. In crystals, the enthalpies of making Li₂O₂, SrO₂ and BaO₂ from their metals' oxides and O₂ were compared with measured ones, at 298 K and with r²SCAN's harmonic modes. HSE06's were too high by 0.29 eV for each added O (a root mean square; 49% of their size), which misses our bar of 0.2 eV, DD-PBE0's by 49%, HISS's by 41% and r²SCAN's by 27%. HSE06's changes between metals were off by 17% of the measured changes, within our bar of 50%. HSE06's gap of amorphous InGaZnO₄ is 21% under measured ones, and DD-PBE0's and HISS's are 8 to 9% over."], "members": [{"member": "cell 1, site 89", "note": "Its charges' forms lie 2.2 Å apart. One of its forms is shallow in r²SCAN.", "r²SCAN": 0.33, "HSE06": 0.26, "DD-PBE0": -0.38, "HISS": -0.17, "HSE06, relaxed": 0.22}, {"member": "cell 2, site 118", "note": "One of its forms is shallow in r²SCAN.", "r²SCAN": 0.19, "HSE06": 0.03, "DD-PBE0": -0.55, "HISS": -0.28, "HSE06, relaxed": 0.0}, {"member": "cell 3, site 98", "note": "One of its forms is shallow in r²SCAN.", "r²SCAN": 0.34, "HSE06": 0.2, "DD-PBE0": -0.41, "HISS": -0.15, "HSE06, relaxed": 0.15}, {"member": "cell 4, site 77", "r²SCAN": -0.07, "HSE06": -0.17, "DD-PBE0": -0.66, "HISS": -0.38, "HSE06, relaxed": -0.19}, {"member": "cell 5, site 95", "note": "Its charges' forms lie 4.6 Å apart. One of its forms is shallow in r²SCAN.", "r²SCAN": 0.2, "HSE06": -0.03, "DD-PBE0": -0.46, "HISS": -0.2, "HSE06, relaxed": -0.07}, {"member": "cell 6, site 136", "note": "Its charges' forms lie 2.1 Å apart.", "r²SCAN": 0.31, "HSE06": 0.35, "DD-PBE0": -0.26, "HISS": -0.02, "HSE06, relaxed": 0.31}, {"member": "cell 7, site 146", "note": "Its charges' forms lie 4.9 Å apart. One of its forms is shallow in r²SCAN.", "r²SCAN": 0.03, "HSE06": -0.13, "DD-PBE0": -0.73, "HISS": -0.42, "HSE06, relaxed": -0.18}, {"member": "cell 8, site 75", "note": "Its defect led to a lower form of the cell. Its charges' forms lie 5.9 Å apart. One of its forms is shallow in r²SCAN.", "r²SCAN": -0.22, "HSE06": -0.27, "DD-PBE0": -0.82, "HISS": -0.55, "HSE06, relaxed": -0.34}], "agreement": {"margin": 0.05, "all methods": {"on_each_member's_sign": {"agree": 2, "disagree": 5, "too_close_to_tell": 1}, "on_each_pair's_order": {"agree": 21, "disagree": 2, "too_close_to_tell": 5}}, "HSE06 against r²SCAN": {"on_each_member's_sign": {"agree": 5, "disagree": 0, "too_close_to_tell": 3}, "on_each_pair's_order": {"agree": 23, "disagree": 0, "too_close_to_tell": 5}, "mean_difference": -0.109, "mean_absolute_difference_as_percent_of_the_mean_size": 56.2, "mean_absolute_difference_in_changes_between_members_as_percent_of_their_mean_size": 40.6}, "DD-PBE0 against r²SCAN": {"on_each_member's_sign": {"agree": 2, "disagree": 5, "too_close_to_tell": 1}, "on_each_pair's_order": {"agree": 22, "disagree": 1, "too_close_to_tell": 5}, "mean_difference": -0.672, "mean_absolute_difference_as_percent_of_the_mean_size": 318.3, "mean_absolute_difference_in_changes_between_members_as_percent_of_their_mean_size": 38.4}, "HISS against r²SCAN": {"on_each_member's_sign": {"agree": 2, "disagree": 4, "too_close_to_tell": 2}, "on_each_pair's_order": {"agree": 21, "disagree": 0, "too_close_to_tell": 7}, "mean_difference": -0.41, "mean_absolute_difference_as_percent_of_the_mean_size": 194.1, "mean_absolute_difference_in_changes_between_members_as_percent_of_their_mean_size": 38.4}, "HSE06, relaxed against r²SCAN": {"on_each_member's_sign": {"agree": 5, "disagree": 1, "too_close_to_tell": 2}, "on_each_pair's_order": {"agree": 23, "disagree": 0, "too_close_to_tell": 5}, "mean_difference": -0.151, "mean_absolute_difference_as_percent_of_the_mean_size": 71.6, "mean_absolute_difference_in_changes_between_members_as_percent_of_their_mean_size": 39.4}}}, {"quantity": "the correlation energy U, which is the second electron's level less the first's, in eV", "methods_and_checks": ["Plane-wave PAW DFT in our DFT code, in periodic amorphous cells of about 72 metal atoms that a learned potential quenched and r²SCAN relaxed. r²SCAN found the structures, and the hybrids are single points there. DD-PBE0 has 1/ε∞ of exact exchange, and HISS is a double range-separated hybrid. Each site is an O that was chosen beside its cell's widest void. \"HSE06, relaxed\" is no single point, but has each structure converged again in HSE06. At each charge DFT relaxed starting structures about the site. Where a first round of those gave a form of the wanted sort, with an even number of electrons, a learned potential proposed more. The lowest form of that sort was taken, which needn't be the lowest in the cell. Where hops were searched, it then settled, step by step, into any lower minimum that it reaches with its charge kept, either over less than 0.2 eV or, if that minimum is no hop away, by a way no higher than its lowest hop. The film wasn't annealed about it. The two added O stay bonded: as a molecule at 0, a superoxide at −1 and a peroxide at −2. Unlike other even forms, the molecule was relaxed with spin, as a triplet, and has to keep at least 1.4 of its spin of 2 on its own atoms. Two separate added O may lie lower, and so may the charge −4, as two oxide ions. The first starts lay within about 3.5 Å of the chosen O, and were followed wherever they relaxed to. No dispersion correction was added, which would lower a molecule's energy in the film. Its turning and rattling are treated as harmonic vibrations, which is crude in a wide void. A formation energy has the Fermi level at the same method's conduction edge, counts O from ½O₂ at rest, and has Kumagai and Oba's correction for a charge's images. A level (q/q′) is the Fermi level at which those charges' lowest forms tie. Unless they say otherwise, levels are counted from the same method's conduction edge in the perfect cell, with its atoms at rest, so a positive one is in the band. The valence edge is that cell's highest filled level, and a level under it means that the holes would rather be in the band. Two charges' forms may lie at different places, and what is calculated from both then includes the energy of that move. A site that has no such form, as one that traps nothing, has no value. At 30 sites of ten such defects in three compositions, r²SCAN's search was repeated with up to twice the starts and other random shakes. Of their 55 forms, 51 kept their energy within 0.05 eV. The other four differed by 0.3 to 0.5 eV (20 to 35% of r²SCAN's mean gap), two each way, so a search can miss a lower form. In cells four times as large, relaxed again in r²SCAN at the lower cutoff and with no new search, 55 formation energies moved by 0.13 eV, and 39 levels by 0.12 (root mean squares; both about 9% of that gap). Those of charged added O, of two holes and of two trapped electrons moved by up to 0.5. At the same structures, 16 r²SCAN levels differed in VASP by 0.04 eV, and 47 formation energies by 0.08 (root mean squares; 3 and 6% of that gap). From each method's conduction edge, 27 two-electron levels of added O, and of N, F or Cl in an O's place, lay on average 0.60 eV higher in r²SCAN than in the RPA with G₀W₀'s edge, and 0.42 higher in HSE06 (20 and 14% of G₀W₀'s gap). DD-PBE0's and HISS's differed from the RPA's by 2 and 4% of it (root mean squares). No energy or level of this defect in an amorphous film was compared with a measurement, so those and their trends with composition are unchecked. We found no sound measured energy of a peroxide of In, Ga or Zn. In crystals, the enthalpies of making Li₂O₂, SrO₂ and BaO₂ from their metals' oxides and O₂ were compared with measured ones, at 298 K and with r²SCAN's harmonic modes. HSE06's were too high by 0.29 eV for each added O (a root mean square; 49% of their size), which misses our bar of 0.2 eV, DD-PBE0's by 49%, HISS's by 41% and r²SCAN's by 27%. HSE06's changes between metals were off by 17% of the measured changes, within our bar of 50%. HSE06's gap of amorphous InGaZnO₄ is 21% under measured ones, and DD-PBE0's and HISS's are 8 to 9% over."], "members": [{"member": "cell 1, site 89", "note": "Its charges' forms lie up to 6.0 Å apart. One of its forms is shallow in r²SCAN.", "r²SCAN": 0.75, "HSE06": 0.89, "DD-PBE0": 0.88, "HISS": 0.88}, {"member": "cell 2, site 118", "note": "Its charges' forms lie up to 6.0 Å apart. One of its forms is shallow in r²SCAN.", "r²SCAN": 0.69, "HSE06": 0.61, "DD-PBE0": 0.67, "HISS": 0.76}, {"member": "cell 3, site 98", "note": "Its charges' forms lie up to 5.1 Å apart. One of its forms is shallow in r²SCAN.", "r²SCAN": 0.37, "HSE06": 0.19, "DD-PBE0": 0.22, "HISS": 0.27}, {"member": "cell 4, site 77", "note": "Its charges' forms lie up to 2.2 Å apart.", "r²SCAN": 0.55, "HSE06": 0.71, "DD-PBE0": 0.88, "HISS": 0.97, "HSE06, relaxed": 0.73}, {"member": "cell 5, site 95", "note": "Its charges' forms lie up to 4.6 Å apart. One of its forms is shallow in r²SCAN.", "r²SCAN": 0.41, "HSE06": 0.33, "DD-PBE0": 0.53, "HISS": 0.6}, {"member": "cell 6, site 136", "note": "Its charges' forms lie up to 3.3 Å apart.", "r²SCAN": 0.77, "HSE06": 1.05, "DD-PBE0": 1.03, "HISS": 1.03}, {"member": "cell 7, site 146", "note": "Its charges' forms lie up to 5.4 Å apart. One of its forms is shallow in r²SCAN.", "r²SCAN": 0.33, "HSE06": 0.3, "DD-PBE0": 0.27, "HISS": 0.39}, {"member": "cell 8, site 75", "note": "Its defect led to a lower form of the cell. Its charges' forms lie up to 7.1 Å apart. One of its forms is shallow in r²SCAN.", "r²SCAN": 0.0, "HSE06": 0.16, "DD-PBE0": 0.24, "HISS": 0.29}], "agreement": {"margin": 0.05, "all methods": {"on_each_member's_sign": {"agree": 7, "disagree": 0, "too_close_to_tell": 1}, "on_each_pair's_order": {"agree": 20, "disagree": 2, "too_close_to_tell": 6}}, "HSE06 against r²SCAN": {"on_each_member's_sign": {"agree": 7, "disagree": 0, "too_close_to_tell": 1}, "on_each_pair's_order": {"agree": 22, "disagree": 1, "too_close_to_tell": 5}, "mean_difference": 0.0462, "mean_absolute_difference_as_percent_of_the_mean_size": 28.7, "mean_absolute_difference_in_changes_between_members_as_percent_of_their_mean_size": 61.8}, "DD-PBE0 against r²SCAN": {"on_each_member's_sign": {"agree": 7, "disagree": 0, "too_close_to_tell": 1}, "on_each_pair's_order": {"agree": 21, "disagree": 1, "too_close_to_tell": 6}, "mean_difference": 0.106, "mean_absolute_difference_as_percent_of_the_mean_size": 33.9, "mean_absolute_difference_in_changes_between_members_as_percent_of_their_mean_size": 66.9}, "HISS against r²SCAN": {"on_each_member's_sign": {"agree": 7, "disagree": 0, "too_close_to_tell": 1}, "on_each_pair's_order": {"agree": 22, "disagree": 2, "too_close_to_tell": 4}, "mean_difference": 0.165, "mean_absolute_difference_as_percent_of_the_mean_size": 39.3, "mean_absolute_difference_in_changes_between_members_as_percent_of_their_mean_size": 63.1}}}, {"quantity": "the formation energy at charge 0, in eV", "methods_and_checks": ["Plane-wave PAW DFT in our DFT code, in periodic amorphous cells of about 72 metal atoms that a learned potential quenched and r²SCAN relaxed. r²SCAN found the structures, and the hybrids are single points there. DD-PBE0 has 1/ε∞ of exact exchange, and HISS is a double range-separated hybrid. Each site is an O that was chosen beside its cell's widest void. \"HSE06, relaxed\" is no single point, but has each structure converged again in HSE06. At each charge DFT relaxed starting structures about the site. Where a first round of those gave a form of the wanted sort, with an even number of electrons, a learned potential proposed more. The lowest form of that sort was taken, which needn't be the lowest in the cell. Where hops were searched, it then settled, step by step, into any lower minimum that it reaches with its charge kept, either over less than 0.2 eV or, if that minimum is no hop away, by a way no higher than its lowest hop. The film wasn't annealed about it. The two added O stay bonded: as a molecule at 0, a superoxide at −1 and a peroxide at −2. Unlike other even forms, the molecule was relaxed with spin, as a triplet, and has to keep at least 1.4 of its spin of 2 on its own atoms. Two separate added O may lie lower, and so may the charge −4, as two oxide ions. The first starts lay within about 3.5 Å of the chosen O, and were followed wherever they relaxed to. No dispersion correction was added, which would lower a molecule's energy in the film. Its turning and rattling are treated as harmonic vibrations, which is crude in a wide void. A formation energy has the Fermi level at the same method's conduction edge, counts O from ½O₂ at rest, and has Kumagai and Oba's correction for a charge's images. A level (q/q′) is the Fermi level at which those charges' lowest forms tie. Unless they say otherwise, levels are counted from the same method's conduction edge in the perfect cell, with its atoms at rest, so a positive one is in the band. The valence edge is that cell's highest filled level, and a level under it means that the holes would rather be in the band. Two charges' forms may lie at different places, and what is calculated from both then includes the energy of that move. A site that has no such form, as one that traps nothing, has no value. At 30 sites of ten such defects in three compositions, r²SCAN's search was repeated with up to twice the starts and other random shakes. Of their 55 forms, 51 kept their energy within 0.05 eV. The other four differed by 0.3 to 0.5 eV (20 to 35% of r²SCAN's mean gap), two each way, so a search can miss a lower form. In cells four times as large, relaxed again in r²SCAN at the lower cutoff and with no new search, 55 formation energies moved by 0.13 eV, and 39 levels by 0.12 (root mean squares; both about 9% of that gap). Those of charged added O, of two holes and of two trapped electrons moved by up to 0.5. At the same structures, 16 r²SCAN levels differed in VASP by 0.04 eV, and 47 formation energies by 0.08 (root mean squares; 3 and 6% of that gap). From each method's conduction edge, 27 two-electron levels of added O, and of N, F or Cl in an O's place, lay on average 0.60 eV higher in r²SCAN than in the RPA with G₀W₀'s edge, and 0.42 higher in HSE06 (20 and 14% of G₀W₀'s gap). DD-PBE0's and HISS's differed from the RPA's by 2 and 4% of it (root mean squares). No energy or level of this defect in an amorphous film was compared with a measurement, so those and their trends with composition are unchecked. We found no sound measured energy of a peroxide of In, Ga or Zn. In crystals, the enthalpies of making Li₂O₂, SrO₂ and BaO₂ from their metals' oxides and O₂ were compared with measured ones, at 298 K and with r²SCAN's harmonic modes. HSE06's were too high by 0.29 eV for each added O (a root mean square; 49% of their size), which misses our bar of 0.2 eV, DD-PBE0's by 49%, HISS's by 41% and r²SCAN's by 27%. HSE06's changes between metals were off by 17% of the measured changes, within our bar of 50%. HSE06's gap of amorphous InGaZnO₄ is 21% under measured ones, and DD-PBE0's and HISS's are 8 to 9% over."], "members": [{"member": "cell 1, site 89", "r²SCAN": -0.17, "HSE06": -0.01, "DD-PBE0": -0.01, "HISS": -0.02}, {"member": "cell 2, site 118", "r²SCAN": -0.19, "HSE06": -0.03, "DD-PBE0": -0.03, "HISS": -0.04}, {"member": "cell 3, site 98", "r²SCAN": -0.16, "HSE06": -0.02, "DD-PBE0": -0.02, "HISS": -0.03}, {"member": "cell 4, site 77", "r²SCAN": -0.21, "HSE06": -0.02, "DD-PBE0": -0.02, "HISS": -0.04, "HSE06, relaxed": -0.03}, {"member": "cell 5, site 95", "r²SCAN": -0.16, "HSE06": -0.01, "DD-PBE0": 0.0, "HISS": -0.02}, {"member": "cell 6, site 136", "r²SCAN": -0.2, "HSE06": -0.02, "DD-PBE0": -0.02, "HISS": -0.04}, {"member": "cell 7, site 146", "r²SCAN": -0.18, "HSE06": 0.01, "DD-PBE0": 0.01, "HISS": 0.0}, {"member": "cell 8, site 75", "note": "Its defect led to a lower form of the cell.", "r²SCAN": -0.2, "HSE06": -0.03, "DD-PBE0": -0.02, "HISS": -0.03}], "agreement": {"margin": 0.05, "all methods": {"on_each_member's_sign": {"agree": 0, "disagree": 0, "too_close_to_tell": 8}, "on_each_pair's_order": {"agree": 0, "disagree": 0, "too_close_to_tell": 28}}, "HSE06 against r²SCAN": {"on_each_member's_sign": {"agree": 0, "disagree": 0, "too_close_to_tell": 8}, "on_each_pair's_order": {"agree": 0, "disagree": 0, "too_close_to_tell": 28}, "mean_difference": 0.168, "mean_absolute_difference_as_percent_of_the_mean_size": 91.2, "mean_absolute_difference_in_changes_between_members_as_percent_of_their_mean_size": null}, "DD-PBE0 against r²SCAN": {"on_each_member's_sign": {"agree": 0, "disagree": 0, "too_close_to_tell": 8}, "on_each_pair's_order": {"agree": 0, "disagree": 0, "too_close_to_tell": 28}, "mean_difference": 0.17, "mean_absolute_difference_as_percent_of_the_mean_size": 92.5, "mean_absolute_difference_in_changes_between_members_as_percent_of_their_mean_size": null}, "HISS against r²SCAN": {"on_each_member's_sign": {"agree": 0, "disagree": 0, "too_close_to_tell": 8}, "on_each_pair's_order": {"agree": 0, "disagree": 0, "too_close_to_tell": 28}, "mean_difference": 0.156, "mean_absolute_difference_as_percent_of_the_mean_size": 85.0, "mean_absolute_difference_in_changes_between_members_as_percent_of_their_mean_size": null}}}, {"quantity": "the formation energy at charge −1, in eV", "methods_and_checks": ["Plane-wave PAW DFT in our DFT code, in periodic amorphous cells of about 72 metal atoms that a learned potential quenched and r²SCAN relaxed. r²SCAN found the structures, and the hybrids are single points there. DD-PBE0 has 1/ε∞ of exact exchange, and HISS is a double range-separated hybrid. Each site is an O that was chosen beside its cell's widest void. \"HSE06, relaxed\" is no single point, but has each structure converged again in HSE06. At each charge DFT relaxed starting structures about the site. Where a first round of those gave a form of the wanted sort, with an even number of electrons, a learned potential proposed more. The lowest form of that sort was taken, which needn't be the lowest in the cell. Where hops were searched, it then settled, step by step, into any lower minimum that it reaches with its charge kept, either over less than 0.2 eV or, if that minimum is no hop away, by a way no higher than its lowest hop. The film wasn't annealed about it. The two added O stay bonded: as a molecule at 0, a superoxide at −1 and a peroxide at −2. Unlike other even forms, the molecule was relaxed with spin, as a triplet, and has to keep at least 1.4 of its spin of 2 on its own atoms. Two separate added O may lie lower, and so may the charge −4, as two oxide ions. The first starts lay within about 3.5 Å of the chosen O, and were followed wherever they relaxed to. No dispersion correction was added, which would lower a molecule's energy in the film. Its turning and rattling are treated as harmonic vibrations, which is crude in a wide void. A formation energy has the Fermi level at the same method's conduction edge, counts O from ½O₂ at rest, and has Kumagai and Oba's correction for a charge's images. A level (q/q′) is the Fermi level at which those charges' lowest forms tie. Unless they say otherwise, levels are counted from the same method's conduction edge in the perfect cell, with its atoms at rest, so a positive one is in the band. The valence edge is that cell's highest filled level, and a level under it means that the holes would rather be in the band. Two charges' forms may lie at different places, and what is calculated from both then includes the energy of that move. A site that has no such form, as one that traps nothing, has no value. At 30 sites of ten such defects in three compositions, r²SCAN's search was repeated with up to twice the starts and other random shakes. Of their 55 forms, 51 kept their energy within 0.05 eV. The other four differed by 0.3 to 0.5 eV (20 to 35% of r²SCAN's mean gap), two each way, so a search can miss a lower form. In cells four times as large, relaxed again in r²SCAN at the lower cutoff and with no new search, 55 formation energies moved by 0.13 eV, and 39 levels by 0.12 (root mean squares; both about 9% of that gap). Those of charged added O, of two holes and of two trapped electrons moved by up to 0.5. At the same structures, 16 r²SCAN levels differed in VASP by 0.04 eV, and 47 formation energies by 0.08 (root mean squares; 3 and 6% of that gap). From each method's conduction edge, 27 two-electron levels of added O, and of N, F or Cl in an O's place, lay on average 0.60 eV higher in r²SCAN than in the RPA with G₀W₀'s edge, and 0.42 higher in HSE06 (20 and 14% of G₀W₀'s gap). DD-PBE0's and HISS's differed from the RPA's by 2 and 4% of it (root mean squares). No energy or level of this defect in an amorphous film was compared with a measurement, so those and their trends with composition are unchecked. We found no sound measured energy of a peroxide of In, Ga or Zn. In crystals, the enthalpies of making Li₂O₂, SrO₂ and BaO₂ from their metals' oxides and O₂ were compared with measured ones, at 298 K and with r²SCAN's harmonic modes. HSE06's were too high by 0.29 eV for each added O (a root mean square; 49% of their size), which misses our bar of 0.2 eV, DD-PBE0's by 49%, HISS's by 41% and r²SCAN's by 27%. HSE06's changes between metals were off by 17% of the measured changes, within our bar of 50%. HSE06's gap of amorphous InGaZnO₄ is 21% under measured ones, and DD-PBE0's and HISS's are 8 to 9% over."], "members": [{"member": "cell 1, site 89", "note": "One of its forms is shallow in r²SCAN.", "r²SCAN": -0.58, "HSE06": -0.65, "DD-PBE0": -1.27, "HISS": -1.07, "HSE06, relaxed": -0.7}, {"member": "cell 2, site 118", "r²SCAN": -0.69, "HSE06": -0.62, "DD-PBE0": -1.25, "HISS": -1.08, "HSE06, relaxed": -0.66}, {"member": "cell 3, site 98", "r²SCAN": -0.18, "HSE06": -0.02, "DD-PBE0": -0.65, "HISS": -0.46, "HSE06, relaxed": -0.06}, {"member": "cell 4, site 77", "r²SCAN": -0.82, "HSE06": -0.9, "DD-PBE0": -1.56, "HISS": -1.39, "HSE06, relaxed": -0.95}, {"member": "cell 5, site 95", "note": "One of its forms is shallow in r²SCAN.", "r²SCAN": -0.37, "HSE06": -0.37, "DD-PBE0": -0.99, "HISS": -0.82, "HSE06, relaxed": -0.41}, {"member": "cell 6, site 136", "r²SCAN": -0.67, "HSE06": -0.72, "DD-PBE0": -1.32, "HISS": -1.09, "HSE06, relaxed": -0.75}, {"member": "cell 7, site 146", "r²SCAN": -0.48, "HSE06": -0.42, "DD-PBE0": -0.98, "HISS": -0.8, "HSE06, relaxed": -0.47}, {"member": "cell 8, site 75", "note": "Its defect led to a lower form of the cell. One of its forms is shallow in r²SCAN.", "r²SCAN": -0.42, "HSE06": -0.46, "DD-PBE0": -1.08, "HISS": -0.87, "HSE06, relaxed": -0.5}], "agreement": {"margin": 0.05, "all methods": {"on_each_member's_sign": {"agree": 7, "disagree": 0, "too_close_to_tell": 1}, "on_each_pair's_order": {"agree": 22, "disagree": 1, "too_close_to_tell": 5}}, "HSE06 against r²SCAN": {"on_each_member's_sign": {"agree": 7, "disagree": 0, "too_close_to_tell": 1}, "on_each_pair's_order": {"agree": 23, "disagree": 0, "too_close_to_tell": 5}, "mean_difference": 0.00625, "mean_absolute_difference_as_percent_of_the_mean_size": 12.6, "mean_absolute_difference_in_changes_between_members_as_percent_of_their_mean_size": 39.7}, "DD-PBE0 against r²SCAN": {"on_each_member's_sign": {"agree": 8, "disagree": 0}, "on_each_pair's_order": {"agree": 22, "disagree": 1, "too_close_to_tell": 5}, "mean_difference": -0.611, "mean_absolute_difference_as_percent_of_the_mean_size": 116.2, "mean_absolute_difference_in_changes_between_members_as_percent_of_their_mean_size": 45.7}, "HISS against r²SCAN": {"on_each_member's_sign": {"agree": 8, "disagree": 0}, "on_each_pair's_order": {"agree": 22, "disagree": 1, "too_close_to_tell": 5}, "mean_difference": -0.421, "mean_absolute_difference_as_percent_of_the_mean_size": 80.0, "mean_absolute_difference_in_changes_between_members_as_percent_of_their_mean_size": 44.6}, "HSE06, relaxed against r²SCAN": {"on_each_member's_sign": {"agree": 8, "disagree": 0}, "on_each_pair's_order": {"agree": 23, "disagree": 0, "too_close_to_tell": 5}, "mean_difference": -0.0363, "mean_absolute_difference_as_percent_of_the_mean_size": 14.5, "mean_absolute_difference_in_changes_between_members_as_percent_of_their_mean_size": 40.5}}}, {"quantity": "the formation energy at charge −2, in eV", "methods_and_checks": ["Plane-wave PAW DFT in our DFT code, in periodic amorphous cells of about 72 metal atoms that a learned potential quenched and r²SCAN relaxed. r²SCAN found the structures, and the hybrids are single points there. DD-PBE0 has 1/ε∞ of exact exchange, and HISS is a double range-separated hybrid. Each site is an O that was chosen beside its cell's widest void. \"HSE06, relaxed\" is no single point, but has each structure converged again in HSE06. At each charge DFT relaxed starting structures about the site. Where a first round of those gave a form of the wanted sort, with an even number of electrons, a learned potential proposed more. The lowest form of that sort was taken, which needn't be the lowest in the cell. Where hops were searched, it then settled, step by step, into any lower minimum that it reaches with its charge kept, either over less than 0.2 eV or, if that minimum is no hop away, by a way no higher than its lowest hop. The film wasn't annealed about it. The two added O stay bonded: as a molecule at 0, a superoxide at −1 and a peroxide at −2. Unlike other even forms, the molecule was relaxed with spin, as a triplet, and has to keep at least 1.4 of its spin of 2 on its own atoms. Two separate added O may lie lower, and so may the charge −4, as two oxide ions. The first starts lay within about 3.5 Å of the chosen O, and were followed wherever they relaxed to. No dispersion correction was added, which would lower a molecule's energy in the film. Its turning and rattling are treated as harmonic vibrations, which is crude in a wide void. A formation energy has the Fermi level at the same method's conduction edge, counts O from ½O₂ at rest, and has Kumagai and Oba's correction for a charge's images. A level (q/q′) is the Fermi level at which those charges' lowest forms tie. Unless they say otherwise, levels are counted from the same method's conduction edge in the perfect cell, with its atoms at rest, so a positive one is in the band. The valence edge is that cell's highest filled level, and a level under it means that the holes would rather be in the band. Two charges' forms may lie at different places, and what is calculated from both then includes the energy of that move. A site that has no such form, as one that traps nothing, has no value. At 30 sites of ten such defects in three compositions, r²SCAN's search was repeated with up to twice the starts and other random shakes. Of their 55 forms, 51 kept their energy within 0.05 eV. The other four differed by 0.3 to 0.5 eV (20 to 35% of r²SCAN's mean gap), two each way, so a search can miss a lower form. In cells four times as large, relaxed again in r²SCAN at the lower cutoff and with no new search, 55 formation energies moved by 0.13 eV, and 39 levels by 0.12 (root mean squares; both about 9% of that gap). Those of charged added O, of two holes and of two trapped electrons moved by up to 0.5. At the same structures, 16 r²SCAN levels differed in VASP by 0.04 eV, and 47 formation energies by 0.08 (root mean squares; 3 and 6% of that gap). From each method's conduction edge, 27 two-electron levels of added O, and of N, F or Cl in an O's place, lay on average 0.60 eV higher in r²SCAN than in the RPA with G₀W₀'s edge, and 0.42 higher in HSE06 (20 and 14% of G₀W₀'s gap). DD-PBE0's and HISS's differed from the RPA's by 2 and 4% of it (root mean squares). No energy or level of this defect in an amorphous film was compared with a measurement, so those and their trends with composition are unchecked. We found no sound measured energy of a peroxide of In, Ga or Zn. In crystals, the enthalpies of making Li₂O₂, SrO₂ and BaO₂ from their metals' oxides and O₂ were compared with measured ones, at 298 K and with r²SCAN's harmonic modes. HSE06's were too high by 0.29 eV for each added O (a root mean square; 49% of their size), which misses our bar of 0.2 eV, DD-PBE0's by 49%, HISS's by 41% and r²SCAN's by 27%. HSE06's changes between metals were off by 17% of the measured changes, within our bar of 50%. HSE06's gap of amorphous InGaZnO₄ is 21% under measured ones, and DD-PBE0's and HISS's are 8 to 9% over."], "members": [{"member": "cell 1, site 89", "note": "One of its forms is shallow in r²SCAN.", "r²SCAN": -0.25, "HSE06": -0.39, "DD-PBE0": -1.65, "HISS": -1.23, "HSE06, relaxed": -0.47}, {"member": "cell 2, site 118", "note": "One of its forms is shallow in r²SCAN.", "r²SCAN": -0.5, "HSE06": -0.59, "DD-PBE0": -1.79, "HISS": -1.36, "HSE06, relaxed": -0.66}, {"member": "cell 3, site 98", "note": "One of its forms is shallow in r²SCAN.", "r²SCAN": 0.16, "HSE06": 0.18, "DD-PBE0": -1.06, "HISS": -0.61, "HSE06, relaxed": 0.1}, {"member": "cell 4, site 77", "r²SCAN": -0.89, "HSE06": -1.07, "DD-PBE0": -2.22, "HISS": -1.77, "HSE06, relaxed": -1.13}, {"member": "cell 5, site 95", "note": "One of its forms is shallow in r²SCAN.", "r²SCAN": -0.17, "HSE06": -0.4, "DD-PBE0": -1.45, "HISS": -1.02, "HSE06, relaxed": -0.48}, {"member": "cell 6, site 136", "r²SCAN": -0.36, "HSE06": -0.38, "DD-PBE0": -1.58, "HISS": -1.11, "HSE06, relaxed": -0.44}, {"member": "cell 7, site 146", "note": "One of its forms is shallow in r²SCAN.", "r²SCAN": -0.44, "HSE06": -0.56, "DD-PBE0": -1.71, "HISS": -1.22, "HSE06, relaxed": -0.65}, {"member": "cell 8, site 75", "note": "Its defect led to a lower form of the cell.", "r²SCAN": -0.65, "HSE06": -0.73, "DD-PBE0": -1.91, "HISS": -1.42, "HSE06, relaxed": -0.84}], "agreement": {"margin": 0.05, "all methods": {"on_each_member's_sign": {"agree": 7, "disagree": 1}, "on_each_pair's_order": {"agree": 23, "disagree": 1, "too_close_to_tell": 4}}, "HSE06 against r²SCAN": {"on_each_member's_sign": {"agree": 8, "disagree": 0}, "on_each_pair's_order": {"agree": 24, "disagree": 0, "too_close_to_tell": 4}, "mean_difference": -0.105, "mean_absolute_difference_as_percent_of_the_mean_size": 25.7, "mean_absolute_difference_in_changes_between_members_as_percent_of_their_mean_size": 26.1}, "DD-PBE0 against r²SCAN": {"on_each_member's_sign": {"agree": 7, "disagree": 1}, "on_each_pair's_order": {"agree": 27, "disagree": 1}, "mean_difference": -1.28, "mean_absolute_difference_as_percent_of_the_mean_size": 300.3, "mean_absolute_difference_in_changes_between_members_as_percent_of_their_mean_size": 18.1}, "HISS against r²SCAN": {"on_each_member's_sign": {"agree": 7, "disagree": 1}, "on_each_pair's_order": {"agree": 26, "disagree": 1, "too_close_to_tell": 1}, "mean_difference": -0.83, "mean_absolute_difference_as_percent_of_the_mean_size": 194.2, "mean_absolute_difference_in_changes_between_members_as_percent_of_their_mean_size": 23.6}, "HSE06, relaxed against r²SCAN": {"on_each_member's_sign": {"agree": 8, "disagree": 0}, "on_each_pair's_order": {"agree": 24, "disagree": 0, "too_close_to_tell": 4}, "mean_difference": -0.184, "mean_absolute_difference_as_percent_of_the_mean_size": 43.0, "mean_absolute_difference_in_changes_between_members_as_percent_of_their_mean_size": 26.0}}}]}